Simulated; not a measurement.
{"formula": "Na5TbMo4O16", "space_group": "I4_1/a", "property": "infrared spectrum", "method": {"name": "r²SCAN, from the harmonic vibrations at Γ and the Born charges", "program": "our DFT code", "known_error": "In our tests of r²SCAN on 200 measured infrared and Raman lines of 41 crystals, half of the frequencies were within 1.6% and nine in ten within 7%, soft ones worst, but no intensity was compared with a measurement; none of those tests used our PAW files with 4f in the core."}, "notes": ["By symmetry, the optical modes are 18Ag + 20Bg + 20Eg, seen in Raman spectra alone; 19Au + 19Eu, seen in infrared spectra alone; and 18Bu, seen in neither.", "Only a few kinds of bond are examined in naming a mode's motion, so it may also stretch others.", "The lines are at their harmonic, transverse frequencies. Stability away from Γ wasn't calculated. Intensities are areas, averaged over directions and for a mole of the formula as it's written. A relative one has the largest as 100, and is null where symmetry forbids the line. Brackets give the direction of the field that is absorbed. Only the main shares of the kinetic energy are given.", "The remaining notes are on the crystal's structure and ground state.", "Tb is calculated as trivalent, with its 4f electrons held in the core, so their moment and levels are left out. Its PAW file is pslibrary's, regenerated with an added f projector that was set by agreement with VASP.", "Tb's filled 4f level can really lie above the anions' bands, and narrow the gap greatly.", "The gap in r²SCAN is usually too narrow, unless a real 4f level lies inside it."], "values": {"infrared_active_lines": 38, "strongest_line_cm-1": 769, "its_intensity_km_per_mol": 4770, "total_intensity_km_per_mol": 15002, "highest_polar_longitudinal_frequency_cm-1": 950, "lines": [{"frequency_cm-1": 69, "symmetry": "Bg", "relative_intensity": null, "raman_active": true, "kinetic_energy": "Mo 36%, O 33%, Tb 26%"}, {"frequency_cm-1": 75, "symmetry": "Eg", "relative_intensity": null, "raman_active": true, "kinetic_energy": "Mo 38%, O 30%, Tb 21%"}, {"frequency_cm-1": 76, "symmetry": "Ag", "relative_intensity": null, "raman_active": true, "kinetic_energy": "Mo 45%, O 39%, Na 16%", "motion": "shifts MoO₄ groups"}, {"frequency_cm-1": 78, "symmetry": "Bg", "relative_intensity": null, "raman_active": true, "kinetic_energy": "Mo 43%, O 33%", "motion": "shifts MoO₄ groups"}, {"frequency_cm-1": 84, "symmetry": "Bu", "relative_intensity": null, "raman_active": false, "kinetic_energy": "Mo 49%, O 42%", "motion": "shifts MoO₄ groups"}, {"frequency_cm-1": 87, "symmetry": "Eu (⊥ c)", "relative_intensity": 0, "raman_active": false, "kinetic_energy": "Mo 48%, O 32%", "motion": "shifts MoO₄ groups"}, {"frequency_cm-1": 88, "symmetry": "Ag", "relative_intensity": null, "raman_active": true, "kinetic_energy": "Mo 57%, O 34%", "motion": "shifts MoO₄ groups"}, {"frequency_cm-1": 96, "symmetry": "Eg", "relative_intensity": null, "raman_active": true, "kinetic_energy": "Na 32%, Mo 29%, O 28%"}, {"frequency_cm-1": 97, "symmetry": "Eu (⊥ c)", "relative_intensity": 0, "raman_active": false, "kinetic_energy": "O 40%, Na 25%, Mo 24%"}, {"frequency_cm-1": 98, "symmetry": "Au (∥ c)", "relative_intensity": 0, "raman_active": false, "kinetic_energy": "Mo 48%, O 27%", "motion": "shifts MoO₄ groups"}, {"frequency_cm-1": 108, "symmetry": "Bg", "relative_intensity": null, "raman_active": true, "kinetic_energy": "Mo 55%, O 27%, Na 18%", "motion": "shifts MoO₄ groups"}, {"frequency_cm-1": 114, "symmetry": "Bu", "relative_intensity": null, "raman_active": false, "kinetic_energy": "Mo 51%, O 41%", "motion": "shifts MoO₄ groups"}, {"frequency_cm-1": 114, "symmetry": "Eg", "relative_intensity": null, "raman_active": true, "kinetic_energy": "Na 42%, Mo 36%, O 22%"}, {"frequency_cm-1": 115, "symmetry": "Ag", "relative_intensity": null, "raman_active": true, "kinetic_energy": "Mo 51%, O 36%", "motion": "shifts MoO₄ groups"}, {"frequency_cm-1": 118, "symmetry": "Eu (⊥ c)", "relative_intensity": 0, "raman_active": false, "kinetic_energy": "Mo 37%, O 35%, Na 20%"}, {"frequency_cm-1": 120, "symmetry": "Au (∥ c)", "relative_intensity": 0, "raman_active": false, "kinetic_energy": "O 59%, Mo 22%"}, {"frequency_cm-1": 121, "symmetry": "Bu", "relative_intensity": null, "raman_active": false, "kinetic_energy": "Mo 60%, O 32%", "motion": "shifts MoO₄ groups"}, {"frequency_cm-1": 123, "symmetry": "Eu (⊥ c)", "relative_intensity": 0, "raman_active": false, "kinetic_energy": "Na 39%, O 27%, Tb 17%"}, {"frequency_cm-1": 127, "symmetry": "Au (∥ c)", "relative_intensity": 0, "raman_active": false, "kinetic_energy": "O 43%, Mo 31%, Na 24%"}, {"frequency_cm-1": 129, "symmetry": "Eg", "relative_intensity": null, "raman_active": true, "kinetic_energy": "Tb 33%, Mo 33%, O 19%"}, {"frequency_cm-1": 139, "symmetry": "Au (∥ c)", "relative_intensity": 0, "raman_active": false, "kinetic_energy": "Na 33%, Tb 27%, O 22%"}, {"frequency_cm-1": 142, "symmetry": "Bg", "relative_intensity": null, "raman_active": true, "kinetic_energy": "Mo 38%, O 26%, Na 20%"}, {"frequency_cm-1": 147, "symmetry": "Eg", "relative_intensity": null, "raman_active": true, "kinetic_energy": "Mo 37%, O 33%, Tb 20%", "motion": "shifts MoO₄ groups"}, {"frequency_cm-1": 149, "symmetry": "Ag", "relative_intensity": null, "raman_active": true, "kinetic_energy": "Na 44%, O 35%, Mo 21%"}, {"frequency_cm-1": 156, "symmetry": "Eu (⊥ c)", "relative_intensity": 11, "raman_active": false, "kinetic_energy": "O 42%, Tb 27%, Na 24%"}, {"frequency_cm-1": 159, "symmetry": "Bg", "relative_intensity": null, "raman_active": true, "kinetic_energy": "O 41%, Na 33%, Tb 21%"}, {"frequency_cm-1": 160, "symmetry": "Bu", "relative_intensity": null, "raman_active": false, "kinetic_energy": "Na 74%, O 25%"}, {"frequency_cm-1": 163, "symmetry": "Eg", "relative_intensity": null, "raman_active": true, "kinetic_energy": "Na 63%, O 24%"}, {"frequency_cm-1": 166, "symmetry": "Bg", "relative_intensity": null, "raman_active": true, "kinetic_energy": "Na 83%"}, {"frequency_cm-1": 171, "symmetry": "Au (∥ c)", "relative_intensity": 3, "raman_active": false, "kinetic_energy": "Na 39%, Tb 25%, O 20%"}, {"frequency_cm-1": 172, "symmetry": "Eu (⊥ c)", "relative_intensity": 0, "raman_active": false, "kinetic_energy": "O 58%, Na 39%"}, {"frequency_cm-1": 173, "symmetry": "Eg", "relative_intensity": null, "raman_active": true, "kinetic_energy": "O 75%, Na 20%", "motion": "turns MoO₄ groups"}, {"frequency_cm-1": 175, "symmetry": "Ag", "relative_intensity": null, "raman_active": true, "kinetic_energy": "Na 52%, O 39%"}, {"frequency_cm-1": 176, "symmetry": "Bu", "relative_intensity": null, "raman_active": false, "kinetic_energy": "O 69%, Mo 24%"}, {"frequency_cm-1": 183, "symmetry": "Au (∥ c)", "relative_intensity": 0, "raman_active": false, "kinetic_energy": "Na 75%"}, {"frequency_cm-1": 186, "symmetry": "Ag", "relative_intensity": null, "raman_active": true, "kinetic_energy": "O 57%, Na 36%"}, {"frequency_cm-1": 186, "symmetry": "Eu (⊥ c)", "relative_intensity": 4, "raman_active": false, "kinetic_energy": "Na 72%, O 19%"}, {"frequency_cm-1": 187, "symmetry": "Eg", "relative_intensity": null, "raman_active": true, "kinetic_energy": "Na 77%, O 16%"}, {"frequency_cm-1": 188, "symmetry": "Bu", "relative_intensity": null, "raman_active": false, "kinetic_energy": "Na 86%"}, {"frequency_cm-1": 188, "symmetry": "Bg", "relative_intensity": null, "raman_active": true, "kinetic_energy": "Na 90%"}, {"frequency_cm-1": 190, "symmetry": "Au (∥ c)", "relative_intensity": 2, "raman_active": false, "kinetic_energy": "O 62%, Na 30%"}, {"frequency_cm-1": 192, "symmetry": "Eu (⊥ c)", "relative_intensity": 10, "raman_active": false, "kinetic_energy": "Na 52%, O 38%"}, {"frequency_cm-1": 197, "symmetry": "Eg", "relative_intensity": null, "raman_active": true, "kinetic_energy": "O 53%, Na 39%"}, {"frequency_cm-1": 199, "symmetry": "Ag", "relative_intensity": null, "raman_active": true, "kinetic_energy": "Na 49%, O 45%"}, {"frequency_cm-1": 201, "symmetry": "Au (∥ c)", "relative_intensity": 0, "raman_active": false, "kinetic_energy": "Na 63%, O 33%"}, {"frequency_cm-1": 204, "symmetry": "Bg", "relative_intensity": null, "raman_active": true, "kinetic_energy": "O 70%, Na 17%", "motion": "turns MoO₄ groups"}, {"frequency_cm-1": 206, "symmetry": "Bu", "relative_intensity": null, "raman_active": false, "kinetic_energy": "O 90%", "motion": "turns MoO₄ groups"}, {"frequency_cm-1": 215, "symmetry": "Eu (⊥ c)", "relative_intensity": 2, "raman_active": false, "kinetic_energy": "O 55%, Na 32%"}, {"frequency_cm-1": 220, "symmetry": "Bg", "relative_intensity": null, "raman_active": true, "kinetic_energy": "O 58%, Na 33%"}, {"frequency_cm-1": 223, "symmetry": "Bu", "relative_intensity": null, "raman_active": false, "kinetic_energy": "O 79%, Na 19%", "motion": "turns MoO₄ groups"}, {"frequency_cm-1": 233, "symmetry": "Au (∥ c)", "relative_intensity": 5, "raman_active": false, "kinetic_energy": "O 84%"}, {"frequency_cm-1": 240, "symmetry": "Au (∥ c)", "relative_intensity": 3, "raman_active": false, "kinetic_energy": "Na 81%"}, {"frequency_cm-1": 240, "symmetry": "Bu", "relative_intensity": null, "raman_active": false, "kinetic_energy": "Na 69%, O 23%"}, {"frequency_cm-1": 243, "symmetry": "Ag", "relative_intensity": null, "raman_active": true, "kinetic_energy": "Na 66%, O 27%"}, {"frequency_cm-1": 244, "symmetry": "Bg", "relative_intensity": null, "raman_active": true, "kinetic_energy": "O 60%, Na 29%", "motion": "turns MoO₄ groups"}, {"frequency_cm-1": 245, "symmetry": "Ag", "relative_intensity": null, "raman_active": true, "kinetic_energy": "O 81%"}, {"frequency_cm-1": 245, "symmetry": "Eg", "relative_intensity": null, "raman_active": true, "kinetic_energy": "Na 70%, O 26%"}, {"frequency_cm-1": 250, "symmetry": "Eg", "relative_intensity": null, "raman_active": true, "kinetic_energy": "O 76%", "motion": "turns MoO₄ groups"}, {"frequency_cm-1": 251, "symmetry": "Bg", "relative_intensity": null, "raman_active": true, "kinetic_energy": "Na 51%, O 44%"}, {"frequency_cm-1": 252, "symmetry": "Eu (⊥ c)", "relative_intensity": 2, "raman_active": false, "kinetic_energy": "Na 59%, O 37%"}, {"frequency_cm-1": 279, "symmetry": "Bu", "relative_intensity": null, "raman_active": false, "kinetic_energy": "O 74%, Mo 19%", "motion": "bends MoO₄ groups"}, {"frequency_cm-1": 290, "symmetry": "Eu (⊥ c)", "relative_intensity": 2, "raman_active": false, "kinetic_energy": "O 86%", "motion": "bends MoO₄ groups"}, {"frequency_cm-1": 298, "symmetry": "Au (∥ c)", "relative_intensity": 2, "raman_active": false, "kinetic_energy": "O 86%", "motion": "bends MoO₄ groups"}, {"frequency_cm-1": 313, "symmetry": "Eg", "relative_intensity": null, "raman_active": true, "kinetic_energy": "O 86%", "motion": "bends MoO₄ groups"}, {"frequency_cm-1": 322, "symmetry": "Eu (⊥ c)", "relative_intensity": 8, "raman_active": false, "kinetic_energy": "O 90%", "motion": "bends MoO₄ groups"}, {"frequency_cm-1": 333, "symmetry": "Bg", "relative_intensity": null, "raman_active": true, "kinetic_energy": "O 96%", "motion": "bends MoO₄ groups"}, {"frequency_cm-1": 336, "symmetry": "Au (∥ c)", "relative_intensity": 1, "raman_active": false, "kinetic_energy": "O 91%", "motion": "bends MoO₄ groups"}, {"frequency_cm-1": 339, "symmetry": "Ag", "relative_intensity": null, "raman_active": true, "kinetic_energy": "O 97%", "motion": "bends MoO₄ groups"}, {"frequency_cm-1": 340, "symmetry": "Eg", "relative_intensity": null, "raman_active": true, "kinetic_energy": "O 93%", "motion": "bends MoO₄ groups"}, {"frequency_cm-1": 342, "symmetry": "Bu", "relative_intensity": null, "raman_active": false, "kinetic_energy": "O 95%", "motion": "bends MoO₄ groups"}, {"frequency_cm-1": 347, "symmetry": "Ag", "relative_intensity": null, "raman_active": true, "kinetic_energy": "O 98%", "motion": "bends MoO₄ groups"}, {"frequency_cm-1": 355, "symmetry": "Eg", "relative_intensity": null, "raman_active": true, "kinetic_energy": "O 93%", "motion": "bends MoO₄ groups"}, {"frequency_cm-1": 357, "symmetry": "Bg", "relative_intensity": null, "raman_active": true, "kinetic_energy": "O 92%", "motion": "bends MoO₄ groups"}, {"frequency_cm-1": 360, "symmetry": "Au (∥ c)", "relative_intensity": 0, "raman_active": false, "kinetic_energy": "O 93%", "motion": "bends MoO₄ groups"}, {"frequency_cm-1": 361, "symmetry": "Eu (⊥ c)", "relative_intensity": 0, "raman_active": false, "kinetic_energy": "O 91%", "motion": "bends MoO₄ groups"}, {"frequency_cm-1": 370, "symmetry": "Bu", "relative_intensity": null, "raman_active": false, "kinetic_energy": "O 92%", "motion": "bends MoO₄ groups"}, {"frequency_cm-1": 371, "symmetry": "Ag", "relative_intensity": null, "raman_active": true, "kinetic_energy": "O 89%", "motion": "bends MoO₄ groups"}, {"frequency_cm-1": 376, "symmetry": "Bg", "relative_intensity": null, "raman_active": true, "kinetic_energy": "O 84%", "motion": "bends MoO₄ groups"}, {"frequency_cm-1": 379, "symmetry": "Eg", "relative_intensity": null, "raman_active": true, "kinetic_energy": "O 92%", "motion": "bends MoO₄ groups"}, {"frequency_cm-1": 382, "symmetry": "Ag", "relative_intensity": null, "raman_active": true, "kinetic_energy": "O 91%", "motion": "bends MoO₄ groups"}, {"frequency_cm-1": 382, "symmetry": "Eu (⊥ c)", "relative_intensity": 0, "raman_active": false, "kinetic_energy": "O 93%", "motion": "bends MoO₄ groups"}, {"frequency_cm-1": 389, "symmetry": "Au (∥ c)", "relative_intensity": 0, "raman_active": false, "kinetic_energy": "O 88%", "motion": "bends MoO₄ groups"}, {"frequency_cm-1": 397, "symmetry": "Bg", "relative_intensity": null, "raman_active": true, "kinetic_energy": "O 93%", "motion": "bends MoO₄ groups"}, {"frequency_cm-1": 398, "symmetry": "Eg", "relative_intensity": null, "raman_active": true, "kinetic_energy": "O 94%", "motion": "bends MoO₄ groups"}, {"frequency_cm-1": 399, "symmetry": "Au (∥ c)", "relative_intensity": 4, "raman_active": false, "kinetic_energy": "O 96%", "motion": "bends MoO₄ groups"}, {"frequency_cm-1": 400, "symmetry": "Bu", "relative_intensity": null, "raman_active": false, "kinetic_energy": "O 93%", "motion": "bends MoO₄ groups"}, {"frequency_cm-1": 401, "symmetry": "Eu (⊥ c)", "relative_intensity": 1, "raman_active": false, "kinetic_energy": "O 91%", "motion": "bends MoO₄ groups"}, {"frequency_cm-1": 408, "symmetry": "Ag", "relative_intensity": null, "raman_active": true, "kinetic_energy": "O 92%", "motion": "bends MoO₄ groups"}, {"frequency_cm-1": 410, "symmetry": "Bg", "relative_intensity": null, "raman_active": true, "kinetic_energy": "O 96%", "motion": "bends MoO₄ groups"}, {"frequency_cm-1": 422, "symmetry": "Bu", "relative_intensity": null, "raman_active": false, "kinetic_energy": "O 93%", "motion": "bends MoO₄ groups"}, {"frequency_cm-1": 756, "symmetry": "Ag", "relative_intensity": null, "raman_active": true, "kinetic_energy": "O 79%, Mo 21%", "motion": "stretches Mo–O antisymmetrically"}, {"frequency_cm-1": 769, "symmetry": "Eu (⊥ c)", "relative_intensity": 100, "raman_active": false, "kinetic_energy": "O 78%, Mo 22%", "motion": "stretches Mo–O antisymmetrically"}, {"frequency_cm-1": 774, "symmetry": "Bg", "relative_intensity": null, "raman_active": true, "kinetic_energy": "O 77%, Mo 22%", "motion": "stretches Mo–O antisymmetrically"}, {"frequency_cm-1": 780, "symmetry": "Eg", "relative_intensity": null, "raman_active": true, "kinetic_energy": "O 80%, Mo 20%", "motion": "stretches Mo–O antisymmetrically"}, {"frequency_cm-1": 794, "symmetry": "Au (∥ c)", "relative_intensity": 77, "raman_active": false, "kinetic_energy": "O 82%, Mo 18%", "motion": "stretches Mo–O antisymmetrically"}, {"frequency_cm-1": 802, "symmetry": "Au (∥ c)", "relative_intensity": 2, "raman_active": false, "kinetic_energy": "O 80%, Mo 19%", "motion": "stretches Mo–O antisymmetrically"}, {"frequency_cm-1": 806, "symmetry": "Bu", "relative_intensity": null, "raman_active": false, "kinetic_energy": "O 81%, Mo 18%", "motion": "stretches Mo–O antisymmetrically"}, {"frequency_cm-1": 813, "symmetry": "Eg", "relative_intensity": null, "raman_active": true, "kinetic_energy": "O 81%, Mo 19%", "motion": "stretches Mo–O antisymmetrically"}, {"frequency_cm-1": 833, "symmetry": "Bg", "relative_intensity": null, "raman_active": true, "kinetic_energy": "O 80%, Mo 19%", "motion": "stretches Mo–O antisymmetrically"}, {"frequency_cm-1": 833, "symmetry": "Eu (⊥ c)", "relative_intensity": 42, "raman_active": false, "kinetic_energy": "O 79%, Mo 21%", "motion": "stretches Mo–O antisymmetrically"}, {"frequency_cm-1": 846, "symmetry": "Ag", "relative_intensity": null, "raman_active": true, "kinetic_energy": "O 79%, Mo 21%", "motion": "stretches Mo–O antisymmetrically"}, {"frequency_cm-1": 848, "symmetry": "Bg", "relative_intensity": null, "raman_active": true, "kinetic_energy": "O 82%, Mo 18%", "motion": "stretches Mo–O antisymmetrically"}, {"frequency_cm-1": 849, "symmetry": "Eu (⊥ c)", "relative_intensity": 15, "raman_active": false, "kinetic_energy": "O 85%", "motion": "stretches Mo–O antisymmetrically"}, {"frequency_cm-1": 869, "symmetry": "Bu", "relative_intensity": null, "raman_active": false, "kinetic_energy": "O 84%, Mo 16%", "motion": "stretches Mo–O antisymmetrically"}, {"frequency_cm-1": 878, "symmetry": "Ag", "relative_intensity": null, "raman_active": true, "kinetic_energy": "O 90%", "motion": "stretches Mo–O"}, {"frequency_cm-1": 882, "symmetry": "Eg", "relative_intensity": null, "raman_active": true, "kinetic_energy": "O 87%", "motion": "stretches Mo–O"}, {"frequency_cm-1": 896, "symmetry": "Au (∥ c)", "relative_intensity": 0, "raman_active": false, "kinetic_energy": "O 91%", "motion": "stretches Mo–O"}, {"frequency_cm-1": 902, "symmetry": "Bu", "relative_intensity": null, "raman_active": false, "kinetic_energy": "O 81%, Mo 19%", "motion": "stretches Mo–O antisymmetrically"}, {"frequency_cm-1": 925, "symmetry": "Bu", "relative_intensity": null, "raman_active": false, "kinetic_energy": "O 95%", "motion": "stretches Mo–O"}, {"frequency_cm-1": 928, "symmetry": "Eu (⊥ c)", "relative_intensity": 6, "raman_active": false, "kinetic_energy": "O 96%", "motion": "stretches Mo–O"}, {"frequency_cm-1": 929, "symmetry": "Au (∥ c)", "relative_intensity": 6, "raman_active": false, "kinetic_energy": "O 88%", "motion": "stretches Mo–O"}, {"frequency_cm-1": 933, "symmetry": "Bg", "relative_intensity": null, "raman_active": true, "kinetic_energy": "O 94%", "motion": "stretches Mo–O"}, {"frequency_cm-1": 933, "symmetry": "Ag", "relative_intensity": null, "raman_active": true, "kinetic_energy": "O 92%", "motion": "stretches Mo–O"}, {"frequency_cm-1": 935, "symmetry": "Eg", "relative_intensity": null, "raman_active": true, "kinetic_energy": "O 91%", "motion": "stretches Mo–O"}]}, "structure": {"origin_choice": 2, "cell": {"a": 11.396, "c": 11.337}, "sites": [["Na", "4a", 0, 0.25, 0.125], ["Na", "16f", 0.1209, 0.0458, 0.8436], ["Tb", "4b", 0, 0.25, 0.625], ["Mo", "16f", 0.0937, 0.0682, 0.3623], ["O", "16f", 0.0302, 0.3981, 0.275], ["O", "16f", 0.0611, 0.363, 0.7897], ["O", "16f", 0.0829, 0.4299, 0.5614], ["O", "16f", 0.1803, 0.4655, 0.9809]], "relaxed_in": "r²SCAN", "starting_structure": "a measured one from the Crystallography Open Database"}, "ground_state": {"method": "r²SCAN", "program": "our DFT code", "energy_above_hull_meV_per_atom": 0, "magnetic_order_without_4f_moments": "none"}, "notes_on_the_results": {"notes": ["The Born charges, as means over directions and each element's atoms, are 1.20 for Na, 4.46 for Tb, 4.05 for Mo and −1.67 for O. A line's dipole needn't follow from the mean Born charges, since their principal values run from −3.62 to −0.66 for O."]}, "run_times": {"this_property": ["Our DFT code, r²SCAN DFPT Γ-point phonons, permittivity and Born charges with their ground state (52 atoms, 16 k-points): 33 min on 16 vCPUs (AMD EPYC)."]}}